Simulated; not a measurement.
{"formula": "Sc2Ni12P7", "space_group": "P-6", "property": "orbital make-up of the electronic states", "method": {"name": "r²SCAN, with Löwdin's projections of the states", "program": "our DFT code", "known_error": "In our tests on 61 crystals, our DFT code and VASP agreed within 0.05 eV on a centre and 1 point on a share nine times in ten, but another choice of orbitals often changes a share by 10 to 60% of itself, and typically moves a centre by 0.1 eV, or by 0.3 for an early metal's d and 0.7 for a metal's p."}, "notes": ["Our DFT code projects the states on free atoms' orbitals, made orthogonal by Löwdin's method, and our own script averages over energy, so counts and shares are approximate.", "A shell's centre is the mean energy of the middle 80% of its filled states, over all its element's atoms, and its marks are the means around their 10% and 90% points. Its count includes its share of the bonds, so a formally empty shell has one too.", "Energies are from the Fermi level, and states are counted down to −12 eV, or −17 for Sc 3d and P 3p. A shell may have gaps between its marks, so its centre is a mean and needn't be a level. Weight in a distant band can pull a mark far out, and the centre too.", "Densities of states are of both spins, and are converged to about 5%, except beside narrow peaks and in dips. Those at the Fermi level are averaged over about 0.1 eV, so beside a steep edge they take in its tail.", "The rest of the states lies in shells that aren't named, such as most elements' outer s, or in no orbital, as between the atoms. Most metals' empty p shells aren't projected on, so their neighbours' counts and shares take in part of that weight.", "The d shell of Sc is wide enough to take in part of the neighbours' states, so its weight in the filled states and at the Fermi level can be too high."], "structure": {"cell": {"a": 8.92, "c": 3.574}, "sites": [["Sc", "1a", 0, 0, 0], ["Sc", "1d", "1/3", "2/3", 0.5], ["Ni", "3j", 0.1021, 0.3965, 0], ["Ni", "3j", 0.3908, 0.2122, 0], ["Ni", "3k", 0.0498, 0.7677, 0.5], ["Ni", "3k", 0.5411, 0.1138, 0.5], ["P", "1e", "2/3", "1/3", 0], ["P", "3j", 0.0793, 0.6281, 0], ["P", "3k", 0.2557, 0.0399, 0.5]], "relaxed_in": "r²SCAN", "starting_structure": "a measured one from the Crystallography Open Database"}, "values": {"filled_shells": {"Sc 3d": {"electrons_per_atom": 2.1, "centre_eV": -2.84, "lower_mark_eV": -8.4, "upper_mark_eV": -0.3}, "Ni 3d": {"electrons_per_atom": 8.8, "centre_eV": -2.6, "lower_mark_eV": -4.8, "upper_mark_eV": -1.0}, "P 3p": {"electrons_per_atom": 3.9, "centre_eV": -5.57, "lower_mark_eV": -7.6, "upper_mark_eV": -2.0}}, "states_at_the_fermi_level_per_eV_per_atom": 0.52, "mean_states_per_eV_per_atom_in_ranges_from_the_fermi_level": {"−1.5 to 0 eV": 0.72, "−0.3 to 0 eV": 0.65, "0 to 0.3 eV": 0.38, "0 to 1.5 eV": 0.42}, "shares_at_the_fermi_level_percent": {"Ni 3d": 63, "P 3p": 20, "Sc 3d": 11, "the rest": 6}, "states_at_the_fermi_level_per_eV_per_atom_of_its_element": {"Sc 3d": 0.58, "Ni 3d": 0.58, "P 3p": 0.31}}, "ground_state": {"method": "r²SCAN", "program": "our DFT code", "energy_above_hull_meV_per_atom": 0, "magnetic_order": "none"}, "notes_on_the_results": {"notes": ["Within 1.5 eV of the Fermi level the density of states, per eV and atom and averaged over about 0.1 eV, is highest (1.32) at −0.95 eV. It stays above half of that from −1.33 to −0.73 eV. Within 1.5 eV of the Fermi level it is lowest (0.31) at +0.25 eV."]}, "run_times": {"this_property": ["Our DFT code, r²SCAN single point with density of states (21 atoms, 250 k-points, 1,458-point k-mesh for the density of states): 75 s on 16 vCPUs (AMD EPYC)."]}}